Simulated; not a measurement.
{"series": "Responses to fields and strains: AlN with 4 X on cation sites and 4 Y on cation sites, in a cell of 48 formula units, stress-free", "what_changes": "the element X", "about": "These values are gathered from the members' own records, and the series may have further members that aren't given here. A pair of members is compared in the methods that have both. The methods disagree on it if two put it in opposite orders, each by more than any stated margin, and it's otherwise too close to tell if one is within that margin. Signs are counted likewise. A percentage is null where the mean size is within the margin. Agreement between methods doesn't show that they're right.", "quantities": [{"quantity": "the wurtzite phase's static permittivity along c", "methods_and_checks": ["DFT, for one domain at 0 K, from structures that the learned potential PET-MAD proposed. Each functional has its own relaxations. Against measurements, the static permittivity of stress-free cells in r²SCAN+rVV10 had errors of −35 to +15% (9 values) in AlN and its alloys."], "members": [{"member": "B", "r²SCAN+rVV10": 10.7, "r²SCAN": 10.71, "PBEsol": 11.6, "LDA": 11.22, "HSE06": 10.57}, {"member": "In", "r²SCAN+rVV10": 10.44, "r²SCAN": 10.48, "PBEsol": 11.14, "LDA": 10.84, "HSE06": 10.37}, {"member": "Ga", "r²SCAN+rVV10": 10.16, "r²SCAN": 10.2, "PBEsol": 10.86, "LDA": 10.57, "HSE06": 10.12}], "agreement": {"margin": 0.05, "all methods": {"on_each_member's_sign": {"agree": 3, "disagree": 0}, "on_each_pair's_order": {"agree": 3, "disagree": 0}}, "r²SCAN against r²SCAN+rVV10": {"on_each_member's_sign": {"agree": 3, "disagree": 0}, "on_each_pair's_order": {"agree": 3, "disagree": 0}, "mean_difference": 0.03, "mean_absolute_difference_as_percent_of_the_mean_size": 0.3, "mean_absolute_difference_in_changes_between_members_as_percent_of_their_mean_size": 5.6}, "PBEsol against r²SCAN+rVV10": {"on_each_member's_sign": {"agree": 3, "disagree": 0}, "on_each_pair's_order": {"agree": 3, "disagree": 0}, "mean_difference": 0.767, "mean_absolute_difference_as_percent_of_the_mean_size": 7.3, "mean_absolute_difference_in_changes_between_members_as_percent_of_their_mean_size": 37.0}, "LDA against r²SCAN+rVV10": {"on_each_member's_sign": {"agree": 3, "disagree": 0}, "on_each_pair's_order": {"agree": 3, "disagree": 0}, "mean_difference": 0.443, "mean_absolute_difference_as_percent_of_the_mean_size": 4.2, "mean_absolute_difference_in_changes_between_members_as_percent_of_their_mean_size": 22.2}, "HSE06 against r²SCAN+rVV10": {"on_each_member's_sign": {"agree": 3, "disagree": 0}, "on_each_pair's_order": {"agree": 3, "disagree": 0}, "mean_difference": -0.08, "mean_absolute_difference_as_percent_of_the_mean_size": 0.8, "mean_absolute_difference_in_changes_between_members_as_percent_of_their_mean_size": 16.7}}}, {"quantity": "the wurtzite phase's e33, in C/m²", "methods_and_checks": ["DFT, for one domain at 0 K, from structures that the learned potential PET-MAD proposed. Each functional has its own relaxations. Against measurements, the constants e of stress-free cells in r²SCAN+rVV10 had errors of −13 to +24% (14 values) in AlN and its alloys."], "members": [{"member": "B", "r²SCAN+rVV10": 1.72, "r²SCAN": 1.67, "PBEsol": 1.84, "LDA": 1.81, "HSE06": 1.75}, {"member": "In", "r²SCAN+rVV10": 1.55, "r²SCAN": 1.5, "PBEsol": 1.61, "LDA": 1.67, "HSE06": 1.56}, {"member": "Ga", "r²SCAN+rVV10": 1.56, "r²SCAN": 1.51, "PBEsol": 1.63, "LDA": 1.7, "HSE06": 1.59}], "agreement": {"margin": 0.015, "all methods": {"on_each_member's_sign": {"agree": 3, "disagree": 0}, "on_each_pair's_order": {"agree": 2, "disagree": 0, "too_close_to_tell": 1}}, "r²SCAN against r²SCAN+rVV10": {"on_each_member's_sign": {"agree": 3, "disagree": 0}, "on_each_pair's_order": {"agree": 2, "disagree": 0, "too_close_to_tell": 1}, "mean_difference": -0.05, "mean_absolute_difference_as_percent_of_the_mean_size": 3.1, "mean_absolute_difference_in_changes_between_members_as_percent_of_their_mean_size": 0.0}, "PBEsol against r²SCAN+rVV10": {"on_each_member's_sign": {"agree": 3, "disagree": 0}, "on_each_pair's_order": {"agree": 2, "disagree": 0, "too_close_to_tell": 1}, "mean_difference": 0.0833, "mean_absolute_difference_as_percent_of_the_mean_size": 5.2, "mean_absolute_difference_in_changes_between_members_as_percent_of_their_mean_size": 35.3}, "LDA against r²SCAN+rVV10": {"on_each_member's_sign": {"agree": 3, "disagree": 0}, "on_each_pair's_order": {"agree": 2, "disagree": 0, "too_close_to_tell": 1}, "mean_difference": 0.117, "mean_absolute_difference_as_percent_of_the_mean_size": 7.2, "mean_absolute_difference_in_changes_between_members_as_percent_of_their_mean_size": 29.4}, "HSE06 against r²SCAN+rVV10": {"on_each_member's_sign": {"agree": 3, "disagree": 0}, "on_each_pair's_order": {"agree": 2, "disagree": 0, "too_close_to_tell": 1}, "mean_difference": 0.0233, "mean_absolute_difference_as_percent_of_the_mean_size": 1.4, "mean_absolute_difference_in_changes_between_members_as_percent_of_their_mean_size": 11.8}}}, {"quantity": "the wurtzite phase's d33 with its plane clamped, in pm/V", "methods_and_checks": ["DFT, for one domain at 0 K, from structures that the learned potential PET-MAD proposed. Each functional has its own relaxations. Against measurements, the constants d of stress-free cells in r²SCAN+rVV10 had errors of −22 to +28% (9 values) in AlN and its alloys."], "members": [{"member": "B", "r²SCAN+rVV10": 5.24, "r²SCAN": 5.11, "PBEsol": 6.04, "LDA": 5.55, "HSE06": 5.39}, {"member": "In", "r²SCAN+rVV10": 4.77, "r²SCAN": 4.63, "PBEsol": 5.34, "LDA": 5.28, "HSE06": 4.83}, {"member": "Ga", "r²SCAN+rVV10": 4.67, "r²SCAN": 4.53, "PBEsol": 5.29, "LDA": 5.25, "HSE06": 4.78}], "agreement": {"margin": 0.05, "all methods": {"on_each_member's_sign": {"agree": 3, "disagree": 0}, "on_each_pair's_order": {"agree": 2, "disagree": 0, "too_close_to_tell": 1}}, "r²SCAN against r²SCAN+rVV10": {"on_each_member's_sign": {"agree": 3, "disagree": 0}, "on_each_pair's_order": {"agree": 3, "disagree": 0}, "mean_difference": -0.137, "mean_absolute_difference_as_percent_of_the_mean_size": 2.8, "mean_absolute_difference_in_changes_between_members_as_percent_of_their_mean_size": 1.8}, "PBEsol against r²SCAN+rVV10": {"on_each_member's_sign": {"agree": 3, "disagree": 0}, "on_each_pair's_order": {"agree": 2, "disagree": 0, "too_close_to_tell": 1}, "mean_difference": 0.663, "mean_absolute_difference_as_percent_of_the_mean_size": 13.6, "mean_absolute_difference_in_changes_between_members_as_percent_of_their_mean_size": 40.4}, "LDA against r²SCAN+rVV10": {"on_each_member's_sign": {"agree": 3, "disagree": 0}, "on_each_pair's_order": {"agree": 2, "disagree": 0, "too_close_to_tell": 1}, "mean_difference": 0.467, "mean_absolute_difference_as_percent_of_the_mean_size": 9.5, "mean_absolute_difference_in_changes_between_members_as_percent_of_their_mean_size": 47.4}, "HSE06 against r²SCAN+rVV10": {"on_each_member's_sign": {"agree": 3, "disagree": 0}, "on_each_pair's_order": {"agree": 2, "disagree": 0, "too_close_to_tell": 1}, "mean_difference": 0.107, "mean_absolute_difference_as_percent_of_the_mean_size": 2.2, "mean_absolute_difference_in_changes_between_members_as_percent_of_their_mean_size": 15.8}}}, {"quantity": "the wurtzite phase's thickness coupling kt², in %", "methods_and_checks": ["DFT, for one domain at 0 K, from structures that the learned potential PET-MAD proposed. Each functional has its own relaxations. Against measurements, the coupling of stress-free cells in r²SCAN+rVV10 had errors of −4 to +94% (7 values) in AlN and its alloys."], "members": [{"member": "B", "r²SCAN+rVV10": 8.7, "r²SCAN": 8.2, "PBEsol": 9.7, "LDA": 9.2, "HSE06": 9.2}, {"member": "In", "r²SCAN+rVV10": 7.4, "r²SCAN": 7.0, "PBEsol": 8.0, "LDA": 8.4, "HSE06": 7.6}, {"member": "Ga", "r²SCAN+rVV10": 7.5, "r²SCAN": 7.0, "PBEsol": 8.2, "LDA": 8.7, "HSE06": 7.8}], "agreement": {"margin": 0.15, "all methods": {"on_each_member's_sign": {"agree": 3, "disagree": 0}, "on_each_pair's_order": {"agree": 2, "disagree": 0, "too_close_to_tell": 1}}, "r²SCAN against r²SCAN+rVV10": {"on_each_member's_sign": {"agree": 3, "disagree": 0}, "on_each_pair's_order": {"agree": 2, "disagree": 0, "too_close_to_tell": 1}, "mean_difference": -0.467, "mean_absolute_difference_as_percent_of_the_mean_size": 5.9, "mean_absolute_difference_in_changes_between_members_as_percent_of_their_mean_size": 7.7}, "PBEsol against r²SCAN+rVV10": {"on_each_member's_sign": {"agree": 3, "disagree": 0}, "on_each_pair's_order": {"agree": 2, "disagree": 0, "too_close_to_tell": 1}, "mean_difference": 0.767, "mean_absolute_difference_as_percent_of_the_mean_size": 9.7, "mean_absolute_difference_in_changes_between_members_as_percent_of_their_mean_size": 30.8}, "LDA against r²SCAN+rVV10": {"on_each_member's_sign": {"agree": 3, "disagree": 0}, "on_each_pair's_order": {"agree": 2, "disagree": 0, "too_close_to_tell": 1}, "mean_difference": 0.9, "mean_absolute_difference_as_percent_of_the_mean_size": 11.4, "mean_absolute_difference_in_changes_between_members_as_percent_of_their_mean_size": 53.8}, "HSE06 against r²SCAN+rVV10": {"on_each_member's_sign": {"agree": 3, "disagree": 0}, "on_each_pair's_order": {"agree": 2, "disagree": 0, "too_close_to_tell": 1}, "mean_difference": 0.333, "mean_absolute_difference_as_percent_of_the_mean_size": 4.2, "mean_absolute_difference_in_changes_between_members_as_percent_of_their_mean_size": 23.1}}}, {"quantity": "the wurtzite phase's C33, in GPa", "methods_and_checks": ["DFT, for one domain at 0 K, from structures that the learned potential PET-MAD proposed. Each functional has its own relaxations. Against measurements, the stiffness of stress-free cells in r²SCAN+rVV10 had errors of −16 to +14% (19 values) in AlN and its alloys."], "members": [{"member": "B", "r²SCAN+rVV10": 328.0, "r²SCAN": 326.0, "PBEsol": 304.0, "LDA": 326.0, "HSE06": 325.0}, {"member": "In", "r²SCAN+rVV10": 326.0, "r²SCAN": 325.0, "PBEsol": 302.0, "LDA": 317.0, "HSE06": 324.0}, {"member": "Ga", "r²SCAN+rVV10": 335.0, "r²SCAN": 334.0, "PBEsol": 309.0, "LDA": 324.0, "HSE06": 331.0}], "agreement": {"margin": 1.5, "all methods": {"on_each_member's_sign": {"agree": 3, "disagree": 0}, "on_each_pair's_order": {"agree": 1, "disagree": 1, "too_close_to_tell": 1}}, "r²SCAN against r²SCAN+rVV10": {"on_each_member's_sign": {"agree": 3, "disagree": 0}, "on_each_pair's_order": {"agree": 2, "disagree": 0, "too_close_to_tell": 1}, "mean_difference": -1.33, "mean_absolute_difference_as_percent_of_the_mean_size": 0.4, "mean_absolute_difference_in_changes_between_members_as_percent_of_their_mean_size": 11.1}, "PBEsol against r²SCAN+rVV10": {"on_each_member's_sign": {"agree": 3, "disagree": 0}, "on_each_pair's_order": {"agree": 3, "disagree": 0}, "mean_difference": -24.7, "mean_absolute_difference_as_percent_of_the_mean_size": 7.5, "mean_absolute_difference_in_changes_between_members_as_percent_of_their_mean_size": 22.2}, "LDA against r²SCAN+rVV10": {"on_each_member's_sign": {"agree": 3, "disagree": 0}, "on_each_pair's_order": {"agree": 2, "disagree": 1}, "mean_difference": -7.33, "mean_absolute_difference_as_percent_of_the_mean_size": 2.2, "mean_absolute_difference_in_changes_between_members_as_percent_of_their_mean_size": 100.0}, "HSE06 against r²SCAN+rVV10": {"on_each_member's_sign": {"agree": 3, "disagree": 0}, "on_each_pair's_order": {"agree": 2, "disagree": 0, "too_close_to_tell": 1}, "mean_difference": -3.0, "mean_absolute_difference_as_percent_of_the_mean_size": 0.9, "mean_absolute_difference_in_changes_between_members_as_percent_of_their_mean_size": 22.2}}}]}